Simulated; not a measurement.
{"material": "amorphous La₅₂Hf₄₈ oxide", "nominal_atomic_percent": {"Hf": 17.52, "La": 18.98, "O": 63.5}, "how_its_cells_were_made": "The learned potential PET-MAD-S 1.6 cooled 6 melts of about 100 atoms (starting temperature 4400 to 4500 K) at 98 to 290 K/ps, with its pressure corrected to DFT's, to 45% of their starting temperature, and then to 300 K in a few ps. VASP, in r²SCAN+rVV10 without spin, then relaxed each glass's atoms and volume at 0 K. Springs kept the hot anions from pairing. So fast a quench leaves more disorder than a real glass has, and the composition may really crystallise or unmix.", "cells": 6, "density": {"method": "The volume that VASP's r²SCAN+rVV10 gave after the learned potential's quench.", "known_error": "It was 4% from the measured density (root mean square) in 45 oxide glasses and dense films.", "g_per_cm3": 7.53}, "thermal_conductivity": {"method": "Calculated by the harmonic theory of Allen and Feldman, in r²SCAN+rVV10 without spin, by our plane-wave PAW DFT code. That relaxed each cell's atoms again at its volume, to 0.003 eV/Å, and found its force constants by perturbation theory, at 500 eV and Γ. They were interpolated to 4×4×4 wavevectors, with the long-ranged forces of the Born charges. A mode's diffusivity sums its couplings to the others by the heat flux, and we gave that sum's delta function a Gaussian's standard deviation of 0.87 to 0.99 meV, which is four spacings of the lower half of the modes. The modes have Bose–Einstein statistics, and the structure is frozen at every temperature. Anharmonicity, the long free paths of sound waves, any electrons' heat and a film's interfaces are left out.", "known_error": "It usually reads low, and it failed its check on films. For about 55 bulk oxide glasses at room temperature, it gave a median 0.8 of the measured value, and 0.65 to 1.1 for eight in ten. About a quarter of those were measured as diffusivities, which we multiplied by our own heat capacities. For 19 oxide and nitride films the median was 0.8 too, but that range was 0.5 to 1.6, and it predicted the changes between one laboratory's films no better than assuming none. In–Zn and In–Ga–Zn oxides read 0.45 to 0.75, and no oxide of Hf or Zr could be checked. Other temperatures are nearly unchecked, and the cold values can be much lower still, as Si₃N₄'s was at 100 K.", "numerical_tests": "In tests on three to fourteen oxide cells each, other k-points, a higher cutoff or HSE06 moved the value at 300 K by under 2%. Twice the atoms moved Al₂O₃'s by 2%, and SiO₂'s by −1 ± 8%. VASP's force constants, with our own sum, agreed within 3% in two cells.", "cautions": ["Some of these results are doubtful; see the notes after them."], "at_300_k_w_per_m_k": 0.734, "its_standard_error_over_the_cells": 0.02, "by_cell_at_300_k_w_per_m_k": {"1": 0.74, "2": 0.668, "3": 0.783, "4": 0.767, "5": 0.733, "6": 0.711}, "thermal_diffusivity_at_300_k_mm2_per_s": 0.328, "by_temperature_w_per_m_k": {"100 K": 0.404, "150 K": 0.536, "200 K": 0.628, "250 K": 0.691, "300 K": 0.734, "400 K": 0.785, "500 K": 0.813, "600 K": 0.829}, "notes_on_the_results": {"cautions": ["In cell 5, the Bragg reflections are near or over our limit for a glass, so there may be some crystalline order.", "In cells 2 and 3, some interpolated modes away from Γ are imaginary, and are left out."]}}, "minimum_thermal_conductivity": {"method": "Cahill and Pohl's formula, for comparison, with the speeds of sound from Voigt's averages of VASP's r²SCAN+rVV10 elastic constants. For those a learned potential proposed how the ions follow a strain.", "known_error": "For about 75 oxides and nitrides, the value at 300 K was a median 1.0 times the measured one, and 0.7 to 1.6 for eight in ten. Such cells' Young's moduli average about a fifth under the measured ones, so the speeds are probably a tenth low.", "longitudinal_and_transverse_speeds_km_per_s": [4.32, 2.2], "at_300_k_w_per_m_k": 0.74, "at_high_temperature_w_per_m_k": 0.8}, "thermodynamics": {"method": "Our harmonic sums over the same r²SCAN+rVV10 modes of our DFT code, at constant volume.", "known_error": "They weren't checked against measurements. They leave out anharmonicity, expansion, the glass transition and the configurational entropy.", "heat_capacity_j_per_g_k": {"100 K": 0.142, "150 K": 0.202, "200 K": 0.245, "250 K": 0.276, "300 K": 0.297, "400 K": 0.323, "500 K": 0.338, "600 K": 0.346}, "vibrational_entropy_at_300_k_j_per_k_and_mole_of_atoms": 23.7, "zero_point_energy_mev_per_atom": 57.7}, "vibrations": {"method": "Our sums over the same harmonic r²SCAN+rVV10 modes and Allen–Feldman diffusivities of our DFT code, with the cells pooled. A participation ratio is 1 where all atoms share a mode's energy equally.", "known_error": "They weren't checked against measurements. In four cells of various glasses, VASP's wavenumbers agreed within about 5 cm⁻¹ (root mean square). So small a cell describes the lowest band poorly, and overstates a localised mode's participation ratio.", "columns": ["per cent of the modes", "their mean diffusivity in mm²/s", "per cent of the conductivity at 300 K", "their mean participation ratio at Γ", "per cent of the infrared intensity at Γ, by the Born charges of every cell"], "by_wavenumber_per_cm": {"0 to 50": [3.0, 0.684, 7.6, 0.21, 0.3], "50 to 100": [11.1, 0.447, 18.5, 0.27, 1.4], "100 to 150": [11.9, 0.386, 16.9, 0.3, 3.2], "150 to 200": [10.5, 0.3, 11.2, 0.36, 5.1], "200 to 250": [8.5, 0.227, 6.6, 0.36, 9.5], "250 to 300": [7.9, 0.256, 6.7, 0.33, 16.9], "300 to 350": [8.1, 0.295, 7.4, 0.33, 21.8], "350 to 400": [7.3, 0.304, 6.4, 0.32, 13.6], "400 to 450": [6.3, 0.301, 5.1, 0.3, 7.2], "450 to 500": [6.3, 0.285, 4.5, 0.29, 6.5], "500 to 550": [5.9, 0.278, 3.8, 0.27, 5.6], "550 to 600": [4.6, 0.291, 2.8, 0.26, 4.5], "600 to 650": [2.8, 0.275, 1.4, 0.23, 2.1], "650 to 700": [2.6, 0.159, 0.7, 0.18, 1.0], "700 to 750": [2.2, 0.085, 0.3, 0.12, 0.9], "750 to 800": [0.8, 0.028, 0.0, 0.06, 0.4], "800 to 850": [0.2, 0.009, 0.0, 0.03, 0.2]}}, "dielectric_response": {"method": "Perturbation theory in r²SCAN+rVV10 by our DFT code, on a shifted 2×2×2 mesh, with the ions' part from the harmonic modes at Γ. One soft mode can dominate that part in a cell, so these are medians over every cell.", "known_error": "These weren't themselves checked against measurements. In 356 oxide cells both constants were a median 2% above those of a method in VASP, whose static constant erred by about 25% against measured oxides. That one was 1.6 to 1.8 times too high for five of nine films with much La or Zr, and only 0.4 to 0.6 of the four highest measured constants, those of Nb₂O₅, SrTa₂O₆, LaLuO₃ and a bismuth borate.", "electronic_dielectric_constant": 4.21, "static_dielectric_constant": 22.6, "mean_born_charges_e": {"Hf": 4.78, "La": 4.15, "O": -2.57}}, "notes_on_the_results": {"remarks": ["2 of the 6 melts showed Bragg peaks at first, and ended amorphous only when cooled again, faster."]}, "run_times": ["r²SCAN+rVV10 relaxation, perturbation theory with a field and Allen–Feldman sums in our DFT code, 6 runs (96 to 104 atoms): 738 to 1,163 s each on 16 vCPUs (AMD EPYC)."]}